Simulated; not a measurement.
{"what": "Decomposition of CH3C(CH2)NC(CH3)NC(CH3)CH3 in the gas", "formula": "C8H14N2", "about": "The first step by which one uncharged molecule falls into two, in the gas, which competes with atomic layer deposition. Routes of several steps, chains of radicals, reactions between molecules and those on surfaces weren't searched, and any of them can be far faster. The molecule is a precursor, a co-reactant or a possible by-product of a cycle that deposits a conductor, and may never have been made. Formulas show which atoms are joined, and no multiple bonds.", "method": {"program": "The DFT code, in Gaussian basis sets, with all electrons and scalar relativity (X2C), but for the values that are marked as in plane waves.", "search": "The learned potential OrbMol-v2 searched each species' shapes, conformers and spins. It also ranked the breaking of every bond outside a ring, and the usual eliminations, in which an atom or group moves through a ring of up to six to another that then leaves. It sought the saddles of up to six with low products. DFT followed the loss of each ligand from a metal, and what the potential found likeliest of the rest. Retro-ene steps, those that break two bonds of a ring, and most within one alkyl group weren't searched.", "structures": "The lowest few forms of each low spin, and the saddles, were relaxed in PBE0-D3(BJ), which also gave the harmonic vibrations. That used x2c-TZVPPall on C and H, and the energies' basis on other atoms.", "energies": "Single points on those structures, each with a search for lower electronic states, in x2c-TZVPPall (quadruple zeta from K on) with added diffuse functions, and with no counterpoise correction. Open shells are unrestricted, and so is a singlet where that lowers it. Each species has the spin that is lowest in ωB97M-V, which is the main method, and a saddle has the molecule's. ωB97M(2) is a double hybrid, which can fail badly for a partly filled d shell.", "CCSD(T)": "On restricted Hartree–Fock orbitals, in x2c-TZVPPall, plus MP2's change on going to x2c-QZVPPall with added diffuse functions. Hf to Hg instead have cc-pwCVTZ-PP and cc-pwCVQZ-PP, with core potentials. The valence is correlated, with any shells just under it. It isn't extrapolated to a complete basis.", "plane_waves": "Four functionals that are used on metals' surfaces are shown for comparison, and enter no rate. They are PAW single points on the same structures and spins, with 10 Å or more between periodic images, and cutoffs centred on 510 or 570 eV. RPBE has no dispersion, and optB88-vdW is close kin to rev-vdW-DF2, so their agreement shows little.", "thermal_terms": "An ideal gas of rigid rotors with unscaled harmonic vibrations, in one conformer. The entropy of modes under about 100 cm⁻¹ is damped by Grimme's formula. All the methods share these terms, and the spin–orbit shift.", "charges_and_bond_orders": "Intrinsic charges come from the DFT code's own form of intrinsic atomic orbitals, and bond orders are Wiberg–Mayer indices in similar orbitals.", "rates": "A channel with a saddle has transition-state theory's rate, with no tunnelling. One without is a rough ceiling, as no path was calculated: the equilibrium constant, times the rate at which its products would rejoin at every collision of hard spheres 5 Å across. That ceiling and kT/h cap every channel. A barrier to rejoining, a change of spin or the need to line up can make the real rate lower by powers of ten. Each is then slowed to 100 Pa of N2 by Lindemann and Hinshelwood's formula, with strong collisions and harmonic states. They're forward rates alone, and an error of 10 kJ/mol changes one 8-fold at 300 °C. The shared entropies' error can be tenfold too, and isn't in the spread."}, "check_against_measurements": "On 36 measured main-group bond enthalpies (nearly all to H, halogens or alkyls, and none of them to Ga or In), ωB97M-V is off by a mean of 10 kJ/mol (3.1%), and passes the marks that were set beforehand. Those had too few cases like this molecule's fastest channel to check it. Against 5 measured rates of silanes' and aluminium alkyls' eliminations at high pressure, the rates were off by a mean factor of 18.1 in ωB97M-V, 19.8 in PBE0-D3(BJ) and 86.0 in r²SCAN-D4. As free-energy barriers, in ωB97M-V, 8 differences between them of over 0.2 eV (0.68 on average) were 29% off, and 100% had the right sign. So ωB97M-V missed our pass mark (tenfold, with differences under 50% off and 85% right in sign). No transition metal's rate was checked, nor the slowing at low pressure.", "searched": {"starts_of_the_molecule": 40, "channels_ranked_by_the_learned_potential": 15, "saddles_sought": 3, "saddles_that_it_found": 0}, "doubts": ["A molecule with a ring or a multiple bond often falls apart fastest by a shift of hydrogen, a retro-ene step or its ring's opening, which the total lacks.", "Some of these results are doubtful; see the notes after them."], "channels": [{"reaction": "CH3C(CH2)NC(CH3)NC(CH3)CH3 → CH3C(CH2)NCCH3 + CH3C(CH3)N", "how": "a covalent bond breaks", "products_less_the_molecule": {"enthalpy_at_298_K_kJ_per_mol": {"ωB97M-V": 334.8, "PBE0-D3(BJ)": 325.9, "r²SCAN-D4": 308.6, "ωB97M(2)": 337.1, "CCSD(T)": 329.6}, "agreement": "They agree on its sign, and span 28 kJ/mol, or 9% of ωB97M-V's.", "the_same_in_plane_waves": {"rev-vdW-DF2": 323.7, "r²SCAN+rVV10": 310.8, "optB88-vdW": 317.1, "RPBE": 267.1}, "PBE0-D3(BJ)_entropy_at_298_K_and_1_bar_J_per_mol_K": 195}, "ceiling_on_the_forward_rate_at_300_°C": {"log10_per_s_in_100_Pa_of_N2": {"ωB97M-V": -10.3, "PBE0-D3(BJ)": -9.5, "r²SCAN-D4": -7.9, "ωB97M(2)": -10.5, "CCSD(T)": -9.8}, "in_ωB97M-V": {"at_high_pressure": {"log10_per_s": -10.3, "Arrhenius_energy_kJ_per_mol": 336, "log10_of_the_prefactor_per_s": 20.3}, "log10_of_the_share_of_10_Pa_of_this_reactant_that_this_step_alone_would_split_at_equilibrium": -8.0}}}, {"reaction": "CH3C(CH2)NC(CH3)NC(CH3)CH3 → CH3C(CH2)NCNC(CH3)CH3 + CH3", "how": "a covalent bond breaks", "products_less_the_molecule": {"enthalpy_at_298_K_kJ_per_mol": {"ωB97M-V": 351.5, "PBE0-D3(BJ)": 322.8, "r²SCAN-D4": 292.6, "ωB97M(2)": 356.1, "CCSD(T)": 352.4}, "agreement": "They agree on its sign, and span 63 kJ/mol, or 18% of ωB97M-V's.", "the_same_in_plane_waves": {"rev-vdW-DF2": 316.4, "r²SCAN+rVV10": 295.9, "optB88-vdW": 311.4, "RPBE": 267.9}, "PBE0-D3(BJ)_entropy_at_298_K_and_1_bar_J_per_mol_K": 184}, "ceiling_on_the_forward_rate_at_300_°C": {"log10_per_s_in_100_Pa_of_N2": {"ωB97M-V": -12.5, "PBE0-D3(BJ)": -9.9, "r²SCAN-D4": -7.1, "ωB97M(2)": -12.9, "CCSD(T)": -12.6}, "in_ωB97M-V": {"at_high_pressure": {"log10_per_s": -12.5, "Arrhenius_energy_kJ_per_mol": 349, "log10_of_the_prefactor_per_s": 19.3}, "log10_of_the_share_of_10_Pa_of_this_reactant_that_this_step_alone_would_split_at_equilibrium": -9.2}}}, {"reaction": "CH3C(CH2)NC(CH3)NC(CH3)CH3 → CH3C(CH3)NC(CH3)NH + CH2CCH2", "how": "an elimination", "products_less_the_molecule": {"enthalpy_at_298_K_kJ_per_mol": {"ωB97M-V": 139.1, "PBE0-D3(BJ)": 151.7, "r²SCAN-D4": 142.5, "ωB97M(2)": 145.8, "CCSD(T)": 141.6}, "agreement": "They agree on its sign, and span 13 kJ/mol, or 9% of ωB97M-V's.", "the_same_in_plane_waves": {"rev-vdW-DF2": 137.5, "r²SCAN+rVV10": 145.5, "optB88-vdW": 136.1, "RPBE": 97.3}, "PBE0-D3(BJ)_entropy_at_298_K_and_1_bar_J_per_mol_K": 171}, "saddle": "In 48 tries the learned potential found no saddle that joins these, which doesn't show that there is none. It has no rate."}], "these_channels_together": {"conditions": "10 Pa of the vapour in 100 Pa of N2. In ωB97M-V at 300 °C the fastest is CH3C(CH2)NC(CH3)NC(CH3)CH3 → CH3C(CH2)NCCH3 + CH3C(CH3)N, which has only a ceiling. It's for single molecules, with no oligomer counted.", "fastest_of_them_at_300_°C": {"ωB97M-V": "CH3C(CH2)NC(CH3)NC(CH3)CH3 → CH3C(CH2)NCCH3 + CH3C(CH3)N", "PBE0-D3(BJ)": "CH3C(CH2)NC(CH3)NC(CH3)CH3 → CH3C(CH2)NCCH3 + CH3C(CH3)N", "r²SCAN-D4": "CH3C(CH2)NC(CH3)NC(CH3)CH3 → CH3C(CH2)NCNC(CH3)CH3 + CH3", "ωB97M(2)": "CH3C(CH2)NC(CH3)NC(CH3)CH3 → CH3C(CH2)NCCH3 + CH3C(CH3)N", "CCSD(T)": "CH3C(CH2)NC(CH3)NC(CH3)CH3 → CH3C(CH2)NCCH3 + CH3C(CH3)N"}, "log10_of_the_ceiling_on_the_forward_rate_per_s": {"100 °C": {"ωB97M-V": -26.7, "PBE0-D3(BJ)": -25.2, "r²SCAN-D4": -21.3, "ωB97M(2)": -27.0, "CCSD(T)": -26.0}, "200 °C": {"ωB97M-V": -16.8, "PBE0-D3(BJ)": -15.6, "r²SCAN-D4": -12.7, "ωB97M(2)": -17.0, "CCSD(T)": -16.2}, "300 °C": {"ωB97M-V": -10.3, "PBE0-D3(BJ)": -9.3, "r²SCAN-D4": -7.1, "ωB97M(2)": -10.5, "CCSD(T)": -9.8}, "400 °C": {"ωB97M-V": -5.7, "PBE0-D3(BJ)": -4.9, "r²SCAN-D4": -3.1, "ωB97M(2)": -5.9, "CCSD(T)": -5.3}}, "spread_across_methods_in_powers_of_ten": {"100 °C": 5.7, "200 °C": 4.3, "300 °C": 3.4, "400 °C": 2.8}, "°C_at_which_the_ceiling_on_the_forward_rate_reaches_0.01_per_s": {"ωB97M-V": 515, "PBE0-D3(BJ)": 490, "r²SCAN-D4": 435, "ωB97M(2)": 520, "CCSD(T)": 500}, "°C_at_which_CH3C(CH2)NC(CH3)NC(CH3)CH3 → CH3C(CH2)NCCH3 + CH3C(CH3)N_alone_would_split_1%_of_10_Pa_of_its_reactant_at_equilibrium": {"ωB97M-V": 670, "PBE0-D3(BJ)": 645, "r²SCAN-D4": 595, "ωB97M(2)": 675, "CCSD(T)": 655}}, "species": [{"species": "CH3C(CH2)NC(CH3)NC(CH3)CH3", "spin_in_ωB97M-V": "singlet", "in_PBE0-D3(BJ)": {"bond_lengths_Å": {"C–H": [1.08, 1.09], "C–C": [1.33, 1.49, 1.5], "C–N": [1.27, 1.39, 1.4]}, "dipole_moment_D": 3.2, "highest_filled_level_eV": -6.13, "orbital_gap_eV": 5.71, "zero_point_energy_kJ_per_mol": 543.3, "entropy_at_298_K_J_per_mol_K": 452, "atoms_Å": "C 0.000 0.000 0.000; H 0.051 1.074 0.117; H 0.381 -0.620 0.801; C -0.554 -0.538 -1.086; C -1.149 0.276 -2.192; H -2.212 0.042 -2.295; H -0.669 0.033 -3.143; H -1.040 1.342 -1.998; N -0.718 -1.922 -1.231; C 0.048 -2.593 -1.991; C -0.174 -4.055 -2.194; H -0.339 -4.265 -3.253; H 0.714 -4.617 -1.891; H -1.032 -4.382 -1.613; N 1.056 -2.039 -2.772; C 2.217 -1.782 -2.336; C 3.203 -1.134 -3.253; H 2.760 -0.962 -4.231; H 4.093 -1.760 -3.361; H 3.537 -0.182 -2.832; C 2.701 -2.085 -0.952; H 2.979 -1.155 -0.451; H 1.941 -2.583 -0.351; H 3.598 -2.707 -0.997"}}, {"species": "CH3C(CH2)NCCH3", "spin_in_ωB97M-V": "doublet", "in_PBE0-D3(BJ)": {"bond_lengths_Å": {"C–H": [1.08, 1.09], "C–C": [1.33, 1.47, 1.49], "C–N": [1.23, 1.4]}, "atoms_Å": "C 0.000 0.000 0.000; H 0.668 -0.379 -0.761; H -0.848 0.598 -0.305; C 0.214 -0.261 1.288; C 1.357 -1.074 1.799; H 1.985 -1.421 0.980; H 0.990 -1.938 2.358; H 1.964 -0.485 2.490; N -0.692 0.261 2.224; C -0.646 0.118 3.449; C -1.550 0.626 4.497; H -1.958 -0.209 5.070; H -0.991 1.247 5.200; H -2.370 1.210 4.068"}}, {"species": "CH3C(CH3)N", "spin_in_ωB97M-V": "doublet", "in_PBE0-D3(BJ)": {"bond_lengths_Å": {"C–H": [1.09], "C–C": [1.51], "C–N": [1.25]}, "atoms_Å": "C 0.000 0.000 0.000; H 0.149 -0.201 1.058; H -0.613 0.897 -0.114; H -0.543 -0.833 -0.453; C 1.318 0.191 -0.703; C 1.286 0.479 -2.180; H 2.293 0.597 -2.575; H 0.786 -0.337 -2.706; H 0.716 1.392 -2.367; N 2.397 0.114 -0.083"}}, {"species": "CH3C(CH2)NCNC(CH3)CH3", "spin_in_ωB97M-V": "doublet", "in_PBE0-D3(BJ)": {"bond_lengths_Å": {"C–H": [1.08, 1.09, 1.1], "C–C": [1.33, 1.48, 1.49], "C–N": [1.22, 1.23, 1.35, 1.4]}, "atoms_Å": "C 0.000 0.000 0.000; H 0.767 0.102 -0.755; H -1.035 -0.012 -0.309; C 0.323 -0.106 1.287; C -0.674 -0.247 2.390; H -0.570 0.571 3.108; H -1.691 -0.244 2.002; H -0.510 -1.179 2.938; N 1.675 -0.084 1.652; C 2.155 -0.180 2.771; N 2.791 -0.132 3.817; C 3.369 -1.080 4.591; C 3.931 -0.660 5.897; H 3.254 -0.905 6.728; H 4.875 -1.172 6.105; H 4.102 0.415 5.915; C 3.232 -2.514 4.228; H 3.935 -3.133 4.787; H 2.221 -2.887 4.446; H 3.404 -2.672 3.160"}}, {"species": "CH3", "spin_in_ωB97M-V": "doublet", "in_PBE0-D3(BJ)": {"bond_lengths_Å": {"C–H": [1.08]}, "atoms_Å": "C 0.000 0.000 0.000; H 0.208 0.568 0.894; H -0.318 -1.029 0.076; H 0.110 0.460 -0.970"}}, {"species": "CH2CCH2", "spin_in_ωB97M-V": "singlet", "in_PBE0-D3(BJ)": {"bond_lengths_Å": {"C–H": [1.08], "C–C": [1.3]}, "atoms_Å": "C 0.000 0.000 0.000; H -0.101 0.753 0.773; H -0.840 -0.154 -0.668; C 1.090 -0.696 -0.121; C 2.181 -1.391 -0.241; H 2.994 -1.053 -0.872; H 2.307 -2.331 0.285"}}, {"species": "CH3C(CH3)NC(CH3)NH", "spin_in_ωB97M-V": "singlet", "in_PBE0-D3(BJ)": {"bond_lengths_Å": {"C–H": [1.09], "C–C": [1.5], "C–N": [1.27, 1.4], "N–H": [1.02]}, "atoms_Å": "C 0.000 0.000 0.000; H -0.205 1.060 0.172; H 0.695 -0.105 -0.831; H 0.483 -0.374 0.906; C -1.287 -0.734 -0.235; C -2.303 -0.648 0.858; H -2.572 0.395 1.045; H -3.195 -1.210 0.593; H -1.890 -1.038 1.792; N -1.562 -1.404 -1.275; C -0.668 -1.558 -2.336; C -0.920 -0.642 -3.490; H -0.241 -0.882 -4.304; H -0.779 0.398 -3.185; H -1.954 -0.740 -3.825; N 0.234 -2.450 -2.398; H 0.249 -2.995 -1.537"}}], "relaxed_again_in_plane_waves": {"method": "From the same search, relaxed in rev-vdW-DF2 with the spin held, and with vibrations by finite differences. Its entropy is harmonic, at 1 bar, with softer modes raised to 50 cm⁻¹.", "species": [{"species": "CH3C(CH2)NC(CH3)NC(CH3)CH3", "in_rev-vdW-DF2": {"spin": "singlet", "entropy_at_298_K_J_per_mol_K": 463, "wavenumbers_cm⁻¹_(imaginary_as_negative)": "45 76 89 109 125 152 157 162 186 207 308 373 419 434 464 499 525 613 636 701 767 809 826 877 904 918 928 988 1022 1025 1034 1066 1070 1223 1246 1255 1347 1349 1352 1356 1381 1413 1417 1422 1423 1424 1430 1437 1441 1627 1634 1682 2940 2940 2945 2946 2991 2992 3000 3001 3033 3046 3056 3059 3060 3146"}}]}, "notes_on_the_results": {"doubts": ["The total lacks CH3C(CH2)NC(CH3)NC(CH3)CH3 → CH3C(CH3)NC(CH3)NH + CH2CCH2, which has no rate but may be faster."]}, "run_times": ["search over shapes, conformers and spins, with the learned potential OrbMol-v2, 7 runs (4 to 24 atoms): 16 to 114 s each on 4 vCPUs (AMD EPYC).", "rev-vdW-DF2 relaxations and vibrations in plane waves, in the DFT code (24 atoms): 2,846 s on 8 vCPUs (AMD EPYC).", "single points in four functionals in plane waves, in the DFT code, 7 runs (4 to 24 atoms): 67 to 259 s each on 8 vCPUs (AMD EPYC).", "PBE0-D3(BJ) relaxations and vibrations, in the DFT code, 3 runs (17 to 24 atoms): 97 to 163 s each on 8 vCPUs (AMD EPYC).", "single points in four functionals, with PBE0's charges and bond orders, in the DFT code, 3 runs (17 to 24 atoms): 86 to 124 s each on 8 vCPUs (AMD EPYC).", "survey of the ways to fall apart, with the learned potential OrbMol-v2 (24 atoms): 119 s on 4 vCPUs (AMD EPYC).", "CCSD(T) in a triple-zeta basis, and MP2 in a quadruple-zeta one, in the DFT code, 2 runs (20 to 24 atoms): 516 to 1,261 s each on 32 vCPUs (AMD EPYC).", "PBE0-D3(BJ) relaxations and vibrations, in the DFT code, 4 runs (4 to 14 atoms): 8 to 122 s each on 4 vCPUs (AMD EPYC).", "single points in four functionals, with PBE0's charges and bond orders, in the DFT code, 4 runs (4 to 14 atoms): 8 to 73 s each on 4 vCPUs (AMD EPYC).", "CCSD(T) in a triple-zeta basis, and MP2 in a quadruple-zeta one, in the DFT code, 2 runs (14 to 17 atoms): 154 to 329 s each on 16 vCPUs (AMD EPYC).", "CCSD(T) in a triple-zeta basis, and MP2 in a quadruple-zeta one, in the DFT code (10 atoms): 74 s on 8 vCPUs (AMD EPYC).", "CCSD(T) in a triple-zeta basis, and MP2 in a quadruple-zeta one, in the DFT code, in which at least one calculation stopped for want of memory (20 atoms): 206 s on 16 vCPUs (AMD EPYC).", "single points in four functionals in plane waves, in the DFT code, in which at least one calculation stopped for want of memory (20 atoms): 96 s on 8 vCPUs (AMD EPYC).", "single points in four functionals in plane waves, in the DFT code (20 atoms): 99 s on 16 vCPUs (AMD EPYC).", "CCSD(T) in a triple-zeta basis, and MP2 in a quadruple-zeta one, in the DFT code, 2 runs (4 to 7 atoms): 4 to 6 s each on 4 vCPUs (AMD EPYC).", "search for a saddle point, with the learned potential OrbMol-v2, 3 runs (24 atoms): 839 to 1,088 s each on 4 vCPUs (AMD EPYC)."]}